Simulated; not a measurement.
{"formula": "C10H17NO", "space_group": "P-1", "property": "effective masses", "method": {"name": "r²SCAN+rVV10 without spin–orbit coupling or phonons, as the bare bands' conductivity masses, averaged over each edge's carriers at 300 K", "program": "The DFT code and BoltzTraP2 26.3.1"}, "notes": ["A carrier's mass is the harmonic mean over directions.", "The distance to the next band is the least at one k-point, among the states within 0.1 eV of the edge.", "Values are capped at 50 mₑ. A heavier mass is only rough, and the interpolation's noise can make it far too light.", "Coordinates of k are in the reciprocal axes of the conventional cell.", "The remaining notes are on the crystal's structure and ground state.", "In a crystal of molecules, the gap in r²SCAN+rVV10 was typically 35 to 45% narrower than by G₀W₀ in our tests."], "values": {"electron_mass_mₑ": 9.4, "electron_masses_by_direction_mₑ": {"at 8° from [10−1]": 4.7, "at 17° from [101]": 11, "at 2° from the normal to the ac plane": "over 50"}, "electron_density_of_states_mass_mₑ": 12, "effective_density_of_conduction_states_at_300_K_per_cm3": 1e+21, "conduction_bottom_at": "near k = (0.28, −0.32, 0.03)", "distance_to_the_next_conduction_band_eV": 0.02, "hole_mass_mₑ": 5.6, "hole_masses_by_direction_mₑ": {"at 22° from the normal to the bc plane": 2.1, "at 13° from c": 20, "normal to the ac plane": "over 50"}, "hole_density_of_states_mass_mₑ": 8.7, "effective_density_of_valence_states_at_300_K_per_cm3": 6.5e+20, "valence_top_at": "zone-boundary point k = (0.5, 0.5, 0.5)", "distance_to_the_next_valence_band_eV": 0.03}, "structure": {"cell": {"a": 7.562, "b": 7.456, "c": 8.779, "alpha": 80.22, "beta": 75.27, "gamma": 70.3}, "sites": [["C", "2i", 0.0031, 0.0662, 0.2604], ["C", "2i", 0.0492, 0.3879, 0.2562], ["C", "2i", 0.1364, 0.5468, 0.6645], ["C", "2i", 0.1364, 0.1905, 0.193], ["C", "2i", 0.1681, 0.2096, 0.0118], ["C", "2i", 0.1667, 0.5138, 0.2302], ["C", "2i", 0.2068, 0.8258, 0.7381], ["C", "2i", 0.2325, 0.3535, 0.6037], ["C", "2i", 0.2736, 0.6609, 0.6356], ["C", "2i", 0.3291, 0.0833, 0.2418], ["H", "2i", 0.0185, 0.0093, 0.3817], ["H", "2i", 0.0311, 0.2633, 0.9743], ["H", "2i", 0.0543, 0.9431, 0.1906], ["H", "2i", 0.1369, 0.2749, 0.5982], ["H", "2i", 0.1185, 0.6335, 0.3023], ["H", "2i", 0.2269, 0.7702, 0.8585], ["H", "2i", 0.247, 0.0695, 0.9678], ["H", "2i", 0.2489, 0.3084, 0.9559], ["H", "2i", 0.2951, 0.9212, 0.694], ["H", "2i", 0.2976, 0.7137, 0.5093], ["H", "2i", 0.332, 0.2649, 0.6785], ["H", "2i", 0.3206, 0.3675, 0.4852], ["H", "2i", 0.3127, 0.0757, 0.37], ["H", "2i", 0.4131, 0.5626, 0.6536], ["H", "2i", 0.3785, 0.9375, 0.2077], ["H", "2i", 0.439, 0.1516, 0.1852], ["H", "2i", 0.5142, 0.6169, 0.0395], ["O", "2i", 0.4033, 0.641, 0.1307], ["N", "2i", 0.3244, 0.4972, 0.1269]], "relaxed_in": "r²SCAN+rVV10", "starting_structure": "a measured one from the Crystallography Open Database"}, "ground_state": {"method": "r²SCAN+rVV10", "program": "dft", "energy_above_hull_meV_per_atom": 164, "magnetic_order": "none"}, "notes_on_the_results": {"notes": ["Electrons, whose edge lies at a point near k = (0.28, −0.32, 0.03): 4.69 mₑ at 8° from [10−1], 10.6 at 17° from [101] and 83 at 2° from the normal to the ac plane, with a harmonic mean of 9.38. Their density-of-states mass, with all bands and valleys, is 12.0 mₑ. At the edge's own wavevector, the next band lies 0.26 eV higher. Among the states within 0.1 eV of the edge, that vertical distance falls to about 0.02 eV.", "Holes, whose edge lies at the zone-boundary point k = (0.5, 0.5, 0.5): 2.10 mₑ at 22° from the normal to the bc plane, 19.9 at 13° from c and 130 normal to the ac plane, with a harmonic mean of 5.61. Their density-of-states mass, with all bands and valleys, is 8.73 mₑ. At the edge's own wavevector, the next band lies 0.21 eV lower. Among the states within 0.1 eV of the edge, that vertical distance falls to about 0.03 eV.", "The remaining notes are on the crystal's structure and ground state.", "Its volume ends 10% smaller than in the measured structure from which it began. The calculation leaves out thermal and zero-point expansion."], "on_the_method": {"known_error": "We have no test on crystals of molecules or on bands as narrow as its electrons' and holes', whose masses depend strongly on the functional, and whose real carriers often hop as small polarons."}}, "run_times": {"this_property": ["r²SCAN+rVV10 single point with band energies, 6 runs (58 atoms, 3×3×3 k-mesh): from 7 s (bands at 1 k-point) to 52 s (bands at 308 k-points) on 16 vCPUs, summing to 2.8 min.", "BoltzTraP2, band interpolation and Boltzmann transport (58 atoms, 4 bands, 603 irreducible k-points): 4 s on 4 vCPUs (Intel Xeon).", "Together these used 44 vCPU-minutes."]}}